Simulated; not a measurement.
{"formula": "YZn3P3", "space_group": "P6_3/mmc", "property": "effective masses", "method": {"name": "r²SCAN without spin–orbit coupling or phonons, as the bare bands' conductivity masses, averaged over each edge's carriers at 300 K", "program": "The DFT code and BoltzTraP2 26.3.1"}, "notes": ["A carrier's mass is the harmonic mean over directions.", "The distance to the next band is the least at one k-point, among the states within 0.1 eV of the edge.", "Spin–orbit coupling splits a degenerate valence top, and can make the holes' density-of-states mass lighter."], "caution": "Some of these results are doubtful; see the notes after them.", "values": {"electron_mass_mₑ": 0.53, "electron_masses_by_direction_mₑ": {"in the ab plane": 0.4, "along c": 1.4}, "electron_density_of_states_mass_mₑ": 1.7, "effective_density_of_conduction_states_at_300_K_per_cm3": 5.5e+19, "conduction_bottom_at": "M", "distance_to_the_next_conduction_band_eV": 0.0, "hole_mass_mₑ": 0.44, "hole_masses_by_direction_mₑ": {"in the ab plane": 0.36, "along c": 0.77}, "hole_density_of_states_mass_mₑ": 0.73, "effective_density_of_valence_states_at_300_K_per_cm3": 1.6e+19, "valence_top_at": "Γ", "distance_to_the_next_valence_band_eV": 0.0}, "structure": {"cell": {"a": 3.972, "c": 19.798}, "sites": [["Y", "2a", 0, 0, 0], ["Zn", "2c", "1/3", "2/3", 0.25], ["Zn", "4f", "1/3", "2/3", 0.629], ["P", "2d", "1/3", "2/3", 0.75], ["P", "4f", "1/3", "2/3", 0.0848]], "relaxed_in": "r²SCAN", "starting_structure": "a calculated one from the Materials Project"}, "ground_state": {"method": "r²SCAN", "program": "dft", "energy_above_hull_meV_per_atom": 0, "magnetic_order": "none"}, "notes_on_the_results": {"notes": ["Two bands meet at the valence top.", "The gap of these bands, 0.44 eV, is well under HSE06's with spin–orbit coupling, 0.77, so their edges may be other states than the real ones, or have other shapes.", "The remaining notes are on the crystal's structure and ground state.", "In r²SCAN, a gap as narrow as this crystal's is often half the real one, or less."], "on_the_method": {"known_error": "These bands' gap is far from HSE06's, which our tests don't cover, and a light band's mass can then be off by a factor of two or more."}}, "run_times": {"this_property": ["r²SCAN single point with band energies, 2 runs (14 atoms, 128 k-points): 12 s (bands at 32 k-points) and 18 s (bands at 22 k-points) on 4 vCPUs (AMD EPYC).", "r²SCAN single point with band energies, 4 runs (14 atoms, 128 k-points): from 10 s (bands at 111 k-points) to 20 s (bands at 320 k-points) on 16 vCPUs (AMD EPYC), summing to 57 s.", "BoltzTraP2, band interpolation and Boltzmann transport (14 atoms, 7 bands, 255 irreducible k-points): 33 s on 4 vCPUs (AMD EPYC).", "Together these used 19 vCPU-minutes."]}}